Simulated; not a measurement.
{"formula": "RuOF", "space_group": "P4_2/m", "property": "electric field gradients and quadrupole couplings", "method": {"name": "r²SCAN", "program": "dft", "known_error": "In our tests on 74 crystals, none a known magnet or with a U, 83 quadrupole couplings lay typically 10% from the measured ones, but small ones can be far off, and in four salts with nearly degenerate d orbitals Fe's Mössbauer splittings were mostly 1.6 to 3 times too large."}, "notes": ["The gradients are for atoms at rest. Vzz is the tensor's principal value of largest size. A coupling is the size of eQVzz/h, for the isotope's tabulated quadrupole moment Q (Stone, IAEA, INDC(NDS)-0833, 2021).", "The gradients are those of the magnetic state, whose order, uneven filling of the orbitals or slight distortion can give a site a gradient or an asymmetry that the structure's symmetry forbids. Where it makes a site's atoms differ, the largest is given. An NQR line leaves out the hyperfine field of that order, which would split it.", "The remaining notes are on the crystal's structure and ground state.", "r²SCAN can choose the wrong magnetic order, or give one to a crystal that really has none."], "caution": "Some of these results are doubtful; see the notes after them.", "structure": {"cell": {"a": 6.662, "c": 3.118}, "sites": [["Ru", "4j", 0.2281, 0.2352, 0], ["O", "4j", 0.244, 0.9524, 0], ["F", "4j", 0.247, 0.5524, 0]], "relaxed_in": "r²SCAN", "starting_structure": "a calculated one from the Alexandria database"}, "values": {"sites": {"Ru": {"Vzz_1e21_V_per_m2": -9.03, "asymmetry": 0.31, "isotope": "101Ru", "quadrupole_coupling_size_MHz": 100, "highest_NQR_line_MHz": 29.6}, "O": {"Vzz_1e21_V_per_m2": -7.23, "asymmetry": 0.14, "Vzz_axis": "at right angles to c", "isotope": "17O", "quadrupole_coupling_size_MHz": 4.47, "highest_NQR_line_MHz": 1.34}, "F": {"Vzz_1e21_V_per_m2": -9.7, "asymmetry": 0.85}}}, "ground_state": {"method": "r²SCAN", "program": "dft", "energy_above_hull_meV_per_atom": 72, "magnetic_order": "antiferromagnetic"}, "notes_on_the_results": {"notes": ["Among the atoms of O, Vzz lies along 2 different directions.", "By Löwdin's projections, O's p orbital along the axis of Vzz holds 1.72 electrons, and the two across it 1.54 each on average. These counts move charge from anions to cations, so they compare only between sites with like neighbours, and to about 0.03 electron. In our tests an imbalance of under 0.2 electron followed the gradient poorly.", "Where the asymmetry is near 1, Vzz's sign and axis say little.", "The remaining notes are on the crystal's structure and ground state.", "Without a U, the gap in r²SCAN of a compound with moments on an open d shell can be several times too narrow.", "The ground state leaves out spin–orbit coupling, which is strong on Ru, and can change or remove the moments, and with them the order and any gap."]}, "run_times": {"this_property": ["r²SCAN single point with electric field gradients (24 atoms, 320 k-points, spin-polarised): 34 s on 16 vCPUs (AMD EPYC).", "r²SCAN single point (24 atoms, 320 k-points, spin-polarised): 48 s on 16 vCPUs (AMD EPYC).", "Together these used 22 vCPU-minutes."]}}